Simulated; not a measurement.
{"formula": "Y2TiNi4Ge3", "space_group": "P-4m2", "property": "magnetic moments under pressure", "method": {"name": "r²SCAN, from cells of slightly less and more volume with the shape and atoms relaxed, at 0 K", "program": "dft", "known_error": "In our tests of r²SCAN on three strongly magnetic metals, the net moment's fall with pressure was within 12% of the measured one in two of them, but three times too small in YFe₂, and in 29 crystals whose d ln m/d ln V was 1 or more, another meta-GGA found no magnetic order in half, and typically differed by a factor of two in the rest."}, "notes": ["The remaining notes are on the crystal's structure and ground state.", "r²SCAN can give a metal moments that are too large, or that the real one lacks, and can choose the wrong order."], "caution": "Some of these results are doubtful; see the notes after them.", "values": {"log_moment_slope_with_log_volume": 1.84, "hydrostatic_bulk_modulus_GPa": 132}, "structure": {"cell": {"a": 3.942, "c": 10.285}, "sites": [["Y", "2g", 0, 0.5, 0.2611], ["Ti", "1a", 0, 0, 0], ["Ni", "1c", 0.5, 0.5, 0.5], ["Ni", "1d", 0, 0, 0.5], ["Ni", "2g", 0, 0.5, 0.8609], ["Ge", "1b", 0.5, 0.5, 0], ["Ge", "2g", 0, 0.5, 0.6326]], "relaxed_in": "r²SCAN", "starting_structure": "a calculated one from the Alexandria database"}, "ground_state": {"method": "r²SCAN", "program": "dft", "energy_above_hull_meV_per_atom": 55, "magnetic_order": "ferromagnetic", "kind_of_order_is_decided_in_this_method": false}, "notes_on_the_results": {"notes": ["With 2% less and more volume (steps of 0.02 in ln V), and the shape and atoms relaxed, in the same magnetic order, the pressure changes by +2.76 and −2.53 GPa, which is a bulk modulus of 132 GPa. Each 1% of volume changes a by 0.34% and c by 0.32%.", "The integral of the spin density's size, which is 0.23 μB per atom, changes by −3.61% when squeezed and by +3.76% when stretched, so d ln m/d ln V is 1.84. The net moment changes by −0.045 and +0.045 μB per formula unit.", "Its elastic constants didn't settle whether the structure is mechanically stable, and these results are for it with its symmetry kept.", "The remaining notes are on the crystal's structure and ground state.", "The magnetic order is undecided, since the lowest states are too close to rank with confidence."]}, "run_times": {"this_property": ["r²SCAN relaxation in a fixed cell, 7 runs (10 atoms, 588 k-points, spin-polarised): from 26 s to 86 s (both of those: 3 steps) on 16 vCPUs, summing to 6.6 min."]}}